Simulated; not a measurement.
{"formula": "Mg3Pt4Ga", "space_group": "I4/mmm", "property": "relaxed structure and formation energy", "method": {"name": "r²SCAN", "program": "our DFT code", "known_error": "On alloys and other crystals with few anions or none in our tests, it missed measured formation enthalpies by 0.05 eV per atom and volumes by 1.5% on average. Its competing phases and elements may have used any of our builds. Put on one zero, their energies agreed within 0.13 meV per atom in nine of ten, but about one magnetic run in fifty ended in another state."}, "notes": ["A learned potential took the relaxation's first steps, and DFT finished it. No distortion of lower symmetry was looked for, except any that an order of spins or orbitals brings, so the crystal may be unstable against one.", "The values with spin–orbit coupling rest on a further run, with no atom moved. All the others leave it out. In our tests on six compounds, our DFT code and VASP differed by 0.01 eV per atom on average in the coupling's effect on the formation energy.", "The hull is built from a list of measured and predicted phases of these elements, in the same method. Most of those were relaxed by a learned potential and then loosely by DFT, which in a few left the potential's cell as it was.", "In our tests the cohesive energies of 22 transition metals missed by 0.4 eV per atom on average, and a compound carries its elements' errors in proportion.", "The states at the Fermi level are averaged over about 0.1 eV.", "A label such as Mg1 counts that element's sites, in the structure's order.", "The formation energy is relative to hcp Mg, fcc Pt and α-Ga.", "Our list of phases has no other structure of this formula, so none was compared."], "structure": {"cell": {"a": 4.127, "c": 14.275}, "sites": [["Mg", "2a", 0, 0, 0], ["Mg", "4e", 0, 0, 0.2488], ["Pt", "8g", 0, 0.5, 0.1201], ["Ga", "2b", 0, 0, 0.5]], "relaxed_in": "r²SCAN", "before_relaxation": {"source": "a calculated one from the Alexandria database", "space_group": "I4/mmm", "cell": {"a": 4.18, "c": 14.286}, "sites": [["Mg", "2a", 0, 0, 0], ["Mg", "4e", 0, 0, 0.2492], ["Pt", "8g", 0, 0.5, 0.1207], ["Ga", "2b", 0, 0, 0.5]]}}, "values": {"formation_energy_eV_per_atom": -0.876, "energy_above_hull_meV_per_atom": 0, "cohesive_energy_eV_per_atom": 4.71, "band_gap_eV": 0.0, "states_at_fermi_level_per_eV_per_atom": 0.19, "unenhanced_sommerfeld_coefficient_mJ_per_K2_per_mol_of_atoms": 0.44, "density_g_per_cm3": 12.61, "volume_Å3_per_atom": 15.2, "magnetic_order": "none", "formation_energy_with_spin_orbit_eV_per_atom": -0.838, "band_gap_with_spin_orbit_eV": 0.0, "states_at_fermi_level_with_spin_orbit_per_eV_per_atom": 0.19, "dimensions_of_bonding": 3, "is_polar": false, "nearest_neighbours_Å": {"Mg–Pt": 2.68, "Pt–Ga": 2.68}, "neighbours": {"Mg1": "8 Pt at 2.68 Å and 4 Ga at 2.92 Å [cuboctahedron]", "Mg2": "8 Pt (4 at 2.76 and 4 at 2.79 Å) and 4 Mg at 2.92 Å [cuboctahedron]", "Pt": "6 Mg (2 at 2.68, 2 at 2.76 and 2 at 2.79 Å), 2 Ga at 2.68 Å and 4 Pt at 2.92 Å [cuboctahedron]", "Ga": "8 Pt at 2.68 Å and 4 Mg at 2.92 Å [cuboctahedron]"}, "lowest_mixture_of_other_formulas": [{"formula": "Mg5Pt6Ga", "space_group": "Immm", "share_of_atoms": 0.9, "formation_energy_eV_per_atom": -0.889, "structure_is_from": "Alexandria"}, {"formula": "PtGa", "space_group": "P6_3/mmc", "share_of_atoms": 0.1, "formation_energy_eV_per_atom": -0.708, "structure_is_from": "Alexandria"}], "energy_above_that_mixture_meV_per_atom": -5}, "notes_on_the_results": {"notes": ["The relaxed crystal is itself among the listed phases, one from Alexandria.", "No lower state came from starting with parallel spins."]}, "run_times": {"relaxation_and_ground_state": ["The learned potential PET-MAD, first guess at the structure, which DFT may not use (8 atoms): 15 s on 4 vCPUs (AMD EPYC).", "Our DFT code, r²SCAN single point, 5 runs (8 atoms): from 5 s (72 k-points, spin-polarised) to 22 s (288 k-points, spin-polarised, light settings) on 4 vCPUs, summing to 45 s.", "Our DFT code, r²SCAN relaxation (8 atoms, 400 k-points, 4 steps): 13 s on 4 vCPUs (Intel Xeon 6975P-C).", "Our DFT code, r²SCAN single point with band energies (8 atoms, 400 k-points, bands at 172 k-points): 11 s on 4 vCPUs (AMD EPYC 9R45).", "Our DFT code, r²SCAN single point with density of states (8 atoms, 147 k-points, 1,176-point k-mesh for the density of states): 12 s on 4 vCPUs (Intel Xeon 6975P-C).", "Our DFT code, r²SCAN+SOC single point with density of states (8 atoms, 147 k-points, 1,176-point k-mesh for the density of states): 22 s on 4 vCPUs (AMD EPYC 9R45).", "Together these used 7.9 vCPU-minutes."]}}